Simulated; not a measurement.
{"title": "Dissociative adsorption, on bare α-Al₂O₃(0001): SiH₃(NiPr₂) dissociates at its bond to NiPr₂", "sort": "dissociative adsorption", "process": "Steps of this sort occur in chemical vapour and atomic layer deposition. These molecules and this surface are one of many combinations that were calculated for comparison, and need not be a working process.", "equation": "SiH₃(NiPr₂) → SiH₃* + NiPr₂*", "notation": "A star marks what is bound to the surface. NiPr₂ is diisopropylamido.", "surface": "bare α-Al₂O₃(0001)", "molecules": ["SiH₃(NiPr₂), (diisopropylamino)silane (DIPAS)"], "series": [{"series": "on several surfaces: SiH₃(NiPr₂) dissociates at its bond to NiPr₂", "what_changes": "the surface", "here": "bare α-Al₂O₃(0001)"}, {"series": "on bare α-Al₂O₃(0001): SiH₃L dissociates at its bond to L", "what_changes": "the ligand L", "here": "NiPr₂"}], "method": {"slab": "The slab was cut from the bulk crystal, with 4 Al–O₃–Al layers, of which the lowest is held. Its back is bare and relaxed. The cell has r²SCAN+rVV10's own lattice constants. For this record DFT relaxed all but the 35 held atoms of the slab's 140 (Al₅₆O₈₄), in a periodic cell of 12.58 by 12.58 Å at 120° (1.37 nm²) that is 25 Å high. Any DFT that went into making the slab beforehand, as for its lattice constants, was done in our DFT code, another plane-wave PAW code.", "dft": "Plane-wave PAW DFT in VASP 6.6.1, with a cutoff of 500 eV, the Γ point alone, Gaussian smearing of 0.01 eV and a dipole correction. Each gas is one molecule in a box, at the same cutoff. The PAW datasets are VASP's Al, C_GW_new, H_GW, N_GW_new, O_GW_new and Si, whose projectors are applied in real space on slabs. Structures were converged on r²SCAN+rVV10's own forces, to 0.03 eV/Å unless a doubt says otherwise, by our optimiser, in which a learned potential only chooses the next point. Each energy is then a single point from a fresh start, with its total moment held at a whole number. Where a closed shell on a slab had orbitals that polarise easily, or a narrow gap, a start with opposed moments was tried too, and a triplet if that won, if the gap was narrow or, in r²SCAN+rVV10, if one atom had filled and empty levels close together. A molecule with a small gap was tried at other total moments. Other methods began from r²SCAN+rVV10's moments, and on a slab kept an open shell's total. The lowest state is given, and that search can miss a lower one. The values in HSE06-D3(BJ), rev-vdW-DF2 and RPBE are such single points on r²SCAN+rVV10's structures, and not those methods' own minima or saddles. RPBE has no dispersion term, so can put a state that dispersion binds, as it does a large adsorbed molecule, far too high. Short launches in RPBE start each run, seed its spins, and print the charges of r²SCAN+rVV10's orbitals, which they then hold still. Their energies and forces, of which VASP can warn, aren't used.", "search": "Paths were searched with the potential PET-MAD (PET-MAD-S 1.6, learned from r²SCAN without spin), with D3(BJ) added. From 3 choices of reacting atoms it relaxed 218 poses with the bonds half made, tried to climb from 44 of them to saddles, and drove the bonds from 52 other starts, and found 32 paths, repeats included. The choices were of these sorts: with the molecule's Si brought to an O atom bonded to three Al, and its N to an Al atom bonded to three O, across the bond between those; with the molecule's Si brought to an O atom bonded to three Al, and its N to an Al atom bonded to three O. A second learned potential made 162 further searches for saddles and relaxed 200 poses of the adsorbed gas. The path that is given began as the second potential's proposal. 3 of the lowest paths were then tried in DFT. The record gives one that runs downhill from the gas if there is one, and otherwise the lowest, preferring those without side reactions. Each saddle has a negative curvature in DFT, and was followed down on both sides. A lower path, or another reaction altogether, may exist. Any barrier between the gas and the path's start wasn't searched for in DFT.", "zero_point_terms": "They are harmonic, from the vibrations of 17 atoms at and around the reacting bonds, with all the others held. Each is for r²SCAN+rVV10's own states, and needn't suit a method whose value is between others. None is given for a value whose free molecule isn't wholly among those atoms. DFT's are from central differences of 0.03 Å, which soften the turning of an X–H, so that a free H₂'s or HF's reads up to about 200i cm⁻¹. "}, "known_errors": ["This sort of step missed our check against measurements. Against 2 measured activation energies of water's and methanol's sticking on Si(001), with zero-point terms added, r²SCAN+rVV10 was off by 0.45 eV on average (123% of their mean size), and too low in each. On the same structures the error was 0.27 eV (74%) in HSE06-D3(BJ), 0.33 eV (92%) in rev-vdW-DF2, 0.15 eV (40%) in RPBE. An apparent activation energy of sticking is only a rough measure of the saddle's energy from the gas. No precursor was checked. These checks, and any counts of repeated searches, are from calculations in our DFT code, another code. On our DFT code's structures for 81 cases, VASP's barriers and energies differed from that code's by a mean 0.016 eV in r²SCAN+rVV10 (1.4% of their mean size), by 0.009 eV or less in HSE06-D3(BJ) and RPBE (under 1%), and by 0.031 eV in rev-vdW-DF2 (3%). In the 38 quickest of 64 cases that were repeated whole, r²SCAN+rVV10's values differed by a median 0.013 eV (1%). But three of those searches ended with another path or site, and had values up to fourfold, or 1.5 eV, apart.", "In 97 random steps of this kind, searched with one potential, a second search with twice the tries found a path more than 0.1 eV lower, or one with no barrier, in 16, where barriers averaged 0.9 eV. Three slower ones hadn't ended, and neither search can find a mechanism that wasn't among its routes.", "In our DFT code, a finer k-mesh moved barriers and reaction energies by under 0.01 eV on average (under 1%), and by 0.17 eV at most.", "Energies are electronic ones, extrapolated to no smearing, with no zero-point, thermal or entropy terms and no spin–orbit coupling. They hold for this slab and coverage, and the slab's size wasn't varied for this case."], "doubts": ["Some of these results are doubtful; see the notes after them."], "reacting_bonds": {"site_and_mechanism": "with the molecule's Si brought to an O atom bonded to three Al, and its N to an Al atom bonded to three O", "bonds_to_form": ["Si141–O125", "N148–Al139"], "bonds_to_break": ["Si141–N148"]}, "outcome": "One saddle was found on the path.", "values": [{"quantity": "barrier", "definition": "The energy of the saddle less that of the adsorbed complex. The path itself starts 0.24 eV above the latter, and no barrier between those two was calculated.", "eV": {"r²SCAN+rVV10": 1.03, "HSE06-D3(BJ)": 0.97, "rev-vdW-DF2": 0.97, "RPBE": 1.02}, "agreement": "The slab's 3 methods with dispersion span 0.06 eV, or 6% of r²SCAN+rVV10's value.", "zero_point_term_to_add_eV": {"r²SCAN+rVV10": 0.01}}, {"quantity": "saddle's energy from the gas", "definition": "The energy of the saddle less that of the reactants apart. It's negative where the saddle lies below the gas's level.", "eV": {"r²SCAN+rVV10": -0.94, "HSE06-D3(BJ)": -1.17, "rev-vdW-DF2": -0.82, "RPBE": 0.81}, "agreement": "The slab's 3 methods with dispersion agree on the sign, and span 0.35 eV, or 37% of r²SCAN+rVV10's value. RPBE, without dispersion, has the opposite sign to r²SCAN+rVV10."}, {"quantity": "reverse barrier", "definition": "The energy of the saddle less that of the path's end.", "eV": {"r²SCAN+rVV10": 0.47, "HSE06-D3(BJ)": 0.46, "rev-vdW-DF2": 0.44, "RPBE": 0.64}, "agreement": "The slab's 3 methods with dispersion span 0.03 eV, or 6% of r²SCAN+rVV10's value.", "zero_point_term_to_add_eV": {"r²SCAN+rVV10": 0.01}}, {"quantity": "adsorption energy", "definition": "The energy of the adsorbed complex less that of the reactants apart. It's negative where the gas binds, before it reacts. Only places near the reacting sites were searched.", "eV": {"r²SCAN+rVV10": -1.96, "HSE06-D3(BJ)": -2.14, "rev-vdW-DF2": -1.8, "RPBE": -0.21}, "agreement": "The slab's 3 methods with dispersion agree on the sign, and span 0.34 eV, or 17% of r²SCAN+rVV10's value. RPBE, without dispersion, has the same sign as r²SCAN+rVV10."}, {"quantity": "reaction energy", "definition": "The energy of the path's end less that of the reactants apart. It's negative where the step releases energy. The product is the minimum in which this path ends, and may not be the lowest.", "eV": {"r²SCAN+rVV10": -1.4, "HSE06-D3(BJ)": -1.64, "rev-vdW-DF2": -1.26, "RPBE": 0.17}, "agreement": "The slab's 3 methods with dispersion agree on the sign, and span 0.38 eV, or 27% of r²SCAN+rVV10's value. RPBE, without dispersion, has the opposite sign to r²SCAN+rVV10."}, {"quantity": "reaction energy to the lowest product found", "definition": "The same equation's energy, to the lowest product of a separate search over sites and conformers, which a learned potential proposed and DFT relaxed. No path to that product was calculated. This case's series take this value. Its route or site, before it relaxed: with the molecule's Si brought to an O atom bonded to three Al, and its N to an Al atom bonded to three O. The surface has also rebuilt (O82–Al138, O89–Al138 and O97–Al138 formed), which the value includes.", "eV": {"r²SCAN+rVV10": -1.66, "HSE06-D3(BJ)": -1.9, "rev-vdW-DF2": -1.51, "RPBE": -0.07}, "agreement": "The slab's 3 methods with dispersion agree on the sign, and span 0.39 eV, or 23% of r²SCAN+rVV10's value. RPBE, without dispersion, has the same sign as r²SCAN+rVV10."}], "rate_constants": {"about": "log₁₀ of rates in s⁻¹ over one saddle at one site, by harmonic transition-state theory. Each takes its method's energies, and r²SCAN+rVV10's quantum vibrations of the atoms that the zero-point terms cover, with those under 50 cm⁻¹ raised to that. The spread is that of the methods with dispersion. It isn't the whole error, since tunnelling, other paths, anharmonic motion and the other atoms' entropy are left out. None is given where a barrier is too low for the theory, or from a molecule that the method binds by under 3kT. They haven't been checked against measurements, and aren't rates of growth or etching.", "tables": [{"of": "From the adsorbed complex over the saddle. The molecule can desorb instead, so this doesn't rank gases by how readily they react.", "rates": [{"celsius": 100, "log10_per_second": {"r²SCAN+rVV10": -1.8, "HSE06-D3(BJ)": -0.9, "rev-vdW-DF2": -1.0, "RPBE": -1.7}, "spread_in_decades": 0.9}, {"celsius": 200, "log10_per_second": {"r²SCAN+rVV10": 1.1, "HSE06-D3(BJ)": 1.8, "rev-vdW-DF2": 1.8, "RPBE": 1.2}, "spread_in_decades": 0.7}, {"celsius": 300, "log10_per_second": {"r²SCAN+rVV10": 3.1, "HSE06-D3(BJ)": 3.6, "rev-vdW-DF2": 3.6, "RPBE": 3.1}, "spread_in_decades": 0.5}, {"celsius": 400, "log10_per_second": {"r²SCAN+rVV10": 4.4, "HSE06-D3(BJ)": 4.9, "rev-vdW-DF2": 4.8, "RPBE": 4.5}, "spread_in_decades": 0.5}]}, {"of": "Backwards from the path's end over the saddle.", "rates": [{"celsius": 100, "log10_per_second": {"r²SCAN+rVV10": 5.8, "HSE06-D3(BJ)": 5.8, "rev-vdW-DF2": 6.2, "RPBE": 3.4}, "spread_in_decades": 0.4}, {"celsius": 200, "log10_per_second": {"r²SCAN+rVV10": 7.2, "HSE06-D3(BJ)": 7.2, "rev-vdW-DF2": 7.4, "RPBE": 5.3}, "spread_in_decades": 0.2}, {"celsius": 300, "log10_per_second": {"r²SCAN+rVV10": 8.0, "HSE06-D3(BJ)": 8.1, "rev-vdW-DF2": 8.3, "RPBE": 6.5}, "spread_in_decades": 0.3}, {"celsius": 400, "log10_per_second": {"r²SCAN+rVV10": 8.7, "HSE06-D3(BJ)": 8.7, "rev-vdW-DF2": 8.9, "RPBE": 7.3}, "spread_in_decades": 0.2}]}]}, "notes": ["HSE06-D3(BJ)'s exact exchange is on VASP's coarser grid (PRECFOCK = Fast). "], "states": {"about": "All of these are r²SCAN+rVV10's, unless a key names another method. An atom's number is its place in the cell, and a bonded neighbour is any atom within about 1.3 times the sum of the covalent radii, which at a saddle can be a mere contact. Energies count from the surface before the step, with any arriving gas far away. An imaginary wavenumber is from DFT's curvature along a direction that the optimiser's model gave, so its size is roughly a lower limit. Stiff vibrations are the harmonic ones above 1300 cm⁻¹, of the atoms around the reacting bonds alone. A slab's gap and edges are those of the whole thin slab at its k-points, surface states and underside included, so they aren't the material's own. Where a molecule has no bound empty level, its LUMO is a state of its box. The dipole is the whole cell's, and is positive where its positive end is on top. Bader's charges are from VASP's smooth valence density, in basins that critic2 found, and in tests lay up to 0.23 e from those of our DFT code (about 6% of Si's, and 10% of H's). ", "in_order": [{"state": "the surface before the step", "is": "a minimum", "bonded_neighbours_Å": {"O125": "Al138 1.69, Al111 1.80, Al104 1.89", "Al139": "O118 1.69, O130 1.69, O126 1.69, Al76 3.17"}, "bader_charges_e": {"O125": -1.64, "Al139": 2.45}, "gap_eV": {"r²SCAN+rVV10": 5.36, "HSE06-D3(BJ)": 6.16}, "band_edges_from_the_vacuum_eV": {"r²SCAN+rVV10": {"highest_filled": -6.7, "lowest_empty": -1.34}, "HSE06-D3(BJ)": {"highest_filled": -7.44, "lowest_empty": -1.28}}, "dipole_e_Å": -0.02}, {"state": "the arriving gas", "is": "a molecule of SiC₆H₁₇N", "lengths_Å": {"Si141–N148": 1.72}, "stiff_vibrations_per_cm": [1367, 1401, 2144, 2209, 2221, 2992, 3025], "bonded_neighbours_Å": {"Si141": "H143 1.48, H144 1.48, H142 1.49, N148 1.72", "N148": "C146 1.47, C149 1.47, Si141 1.72"}, "bader_charges_e": {"Si141": 2.74, "N148": -1.56}, "homo_lumo_gap_eV": {"r²SCAN+rVV10": 4.94, "HSE06-D3(BJ)": 5.33}}, {"state": "the adsorbed complex", "is": "a minimum off the path, the lowest that was found with the gas whole and none of the step's bonds parted, which may lie at another site", "energy_eV": -1.96, "lengths_Å": {"Si141–N148": 1.82, "N148–Al134": 2.03, "Si141–Al134": 3.05}, "stiff_vibrations_per_cm": [1375, 1418, 2210, 2270, 2315, 3022, 3035], "bonded_neighbours_Å": {"Si141": "H143 1.47, H144 1.47, H142 1.48, N148 1.82", "N148": "C149 1.53, C146 1.54, Si141 1.82, Al134 2.03"}, "bader_charges_e": {"Al134": 2.46, "Si141": 2.7, "N148": -1.55, "sum over the atoms from the gas": 0.02}, "gap_eV": {"r²SCAN+rVV10": 5.23, "HSE06-D3(BJ)": 6.06}, "dipole_e_Å": 0.41, "other_bonds_since_the_reactants": "Al134–N148 formed"}, {"state": "the path's start", "is": "a minimum", "energy_eV": -1.72, "lengths_Å": {"Si141–O125": 3.12, "N148–Al139": 2.03, "Si141–N148": 1.82}}, {"state": "the saddle", "is": "a saddle", "energy_eV": -0.94, "lengths_Å": {"Si141–O125": 1.87, "N148–Al139": 1.92, "Si141–N148": 2.15}, "angles_deg": {"N148–Si141–O125": 118, "Si141–N148–Al139": 93}, "stiff_vibrations_per_cm": [1385, 1427, 2027, 2151, 2200, 2998, 3007], "bonded_neighbours_Å": {"O125": "Al138 1.79, Al111 1.89, Al104 2.05, Si141 1.87", "Al139": "O126 1.73, O130 1.75, O118 1.75, N148 1.92", "Si141": "H142 1.48, H143 1.49, H144 1.51, O125 1.87, N148 2.15", "N148": "C149 1.49, C146 1.49, Al139 1.92, Si141 2.15"}, "bader_charges_e": {"O125": -1.68, "Al139": 2.46, "Si141": 2.73, "N148": -1.47, "sum over the atoms from the gas": 0.01}, "gap_eV": {"r²SCAN+rVV10": 3.7, "HSE06-D3(BJ)": 4.34}, "dipole_e_Å": -0.22, "other_bonds_since_the_reactants": "O82–Al138, O89–Al138 and O97–Al138 formed"}, {"state": "the path's end", "is": "a minimum", "energy_eV": -1.4, "lengths_Å": {"Si141–O125": 1.72, "N148–Al139": 1.82, "Si141–N148": 3.29}, "stiff_vibrations_per_cm": [1391, 1423, 2250, 2291, 2316, 2936, 2957], "bonded_neighbours_Å": {"O125": "Si141 1.72, Al138 1.84, Al111 1.90, Al104 2.07", "Al139": "O126 1.75, O130 1.77, O118 1.78, N148 1.82", "Si141": "H142 1.47, H143 1.47, H144 1.48, O125 1.72", "N148": "C149 1.46, C146 1.46, Al139 1.82"}, "bader_charges_e": {"O125": -1.69, "Al139": 2.46, "Si141": 2.74, "N148": -1.46, "sum over the atoms from the gas": 0.03}, "gap_eV": {"r²SCAN+rVV10": 2.44, "HSE06-D3(BJ)": 3.15}, "dipole_e_Å": -0.51, "other_bonds_since_the_reactants": "O82–Al138, O89–Al138 and O97–Al138 formed"}]}, "structures": {"about": "Positions in Å of the reacting groups and the atoms that hold them, with the vacuum along +z. The slab is periodic in its plane, so two bonded atoms may be printed a cell apart. The minima and saddles are r²SCAN+rVV10's.", "the path's start": "Al104 10.76 2.10 11.48; Al111 8.09 1.59 11.75; O118 10.52 3.57 12.62; O125 9.61 1.14 12.61; O126 8.72 5.77 12.60; O130 7.72 3.11 12.60; Al138 9.89 -0.52 12.64; Al139 8.98 4.16 13.16; Si141 9.25 2.24 15.50; H142 10.61 2.00 15.00; H143 8.19 1.44 14.87; H144 9.23 1.96 16.96; C145 7.08 5.78 15.59; C146 7.41 4.29 15.54; C147 6.90 3.61 16.80; N148 8.88 4.00 15.19; C149 10.00 4.82 15.85; C150 10.06 6.31 15.48; C151 10.05 4.71 17.38; H152 7.44 6.24 16.51; H153 7.46 6.32 14.72; H154 5.99 5.87 15.58; H155 6.87 3.86 14.69; H156 7.42 3.93 17.70; H157 6.95 2.52 16.75; H158 5.84 3.87 16.92; H159 10.90 4.36 15.44; H160 9.40 6.91 16.11; H161 9.83 6.50 14.43; H162 11.08 6.64 15.66; H163 10.08 3.69 17.75; H164 10.96 5.22 17.72; H165 9.20 5.23 17.83", "the saddle": "Al104 10.78 2.15 11.44; Al111 8.05 1.60 11.76; O118 10.49 3.58 12.53; O125 9.58 1.13 12.75; O126 8.71 5.77 12.61; O130 7.72 3.14 12.55; Al138 9.87 -0.54 12.15; Al139 8.98 4.16 13.19; Si141 9.52 1.60 14.56; H142 10.92 2.08 14.55; H143 8.03 1.52 14.52; H144 9.73 0.40 15.46; C145 7.18 5.17 15.81; C146 7.74 3.75 15.68; C147 7.60 3.00 17.00; N148 9.09 3.66 15.04; C149 10.29 4.27 15.68; C150 10.26 5.80 15.79; C151 10.69 3.66 17.02; H152 7.60 5.70 16.67; H153 7.36 5.77 14.91; H154 6.10 5.11 15.96; H155 7.10 3.23 14.96; H156 8.05 3.54 17.84; H157 8.05 2.00 16.95; H158 6.54 2.88 17.23; H159 11.09 4.03 14.98; H160 9.64 6.15 16.61; H161 9.92 6.27 14.86; H162 11.28 6.16 15.98; H163 10.65 2.57 17.00; H164 11.72 3.95 17.25; H165 10.06 4.01 17.84", "the path's end": "Al104 10.79 2.16 11.45; Al111 8.05 1.61 11.77; O118 10.48 3.56 12.58; O125 9.59 1.06 12.73; O126 8.72 5.76 12.54; O130 7.73 3.12 12.59; Al138 9.88 -0.60 12.01; Al139 8.97 4.19 13.28; Si141 9.70 1.05 14.45; H142 10.74 1.98 14.91; H143 8.35 1.36 14.95; H144 10.06 -0.34 14.80; C145 6.99 5.60 15.89; C146 7.64 4.21 15.72; C147 7.51 3.44 17.05; N148 8.96 4.20 15.09; C149 10.14 4.78 15.72; C150 10.17 6.32 15.79; C151 10.54 4.21 17.08; H152 7.44 6.16 16.71; H153 7.09 6.18 14.97; H154 5.92 5.49 16.12; H155 7.00 3.67 15.00; H156 7.93 3.99 17.89; H157 8.01 2.47 16.99; H158 6.45 3.26 17.27; H159 10.96 4.51 15.03; H160 9.51 6.70 16.58; H161 9.86 6.76 14.84; H162 11.18 6.67 16.03; H163 10.48 3.11 17.09; H164 11.57 4.50 17.32; H165 9.91 4.58 17.89"}, "notes_on_the_results": {"doubts": ["Off the path, the search met a minimum at -2.23 eV in r²SCAN+rVV10, in which bonds have already changed (Si141–H143 parted). So there may be an easier way, and no value counts from it.", "Another proposed path, which might be lower, came to nothing in DFT. It reacted in another way first.", "One of the potential's lowest adsorbed complexes reacted as DFT relaxed it, by this step or another, so there may be a way with no barrier, or a deeper well before the saddle."]}, "run_times": ["search for the step's paths with the learned potential PET-MAD and D3(BJ) (165 atoms): 14,158 s on 16 vCPUs (AMD EPYC).", "first guesses at the step's saddles with the learned potential PET-MAD and D3(BJ) (165 atoms): 728 s on 16 vCPUs (AMD EPYC).", "searches for saddles and their ends with a learned potential, and not DFT, 3 runs (165 atoms): 28 to 471 s each on one shared H100.", "turning groups about their bonds, with no energies: 6 s on 4 vCPUs (AMD EPYC).", "relaxations with a learned potential, and not DFT, 2 runs (165 atoms): 39 to 83 s each on one shared H100.", "checks of the proposed structures with the learned potential PET-MAD and D3(BJ), 2 runs (165 atoms): 31 to 994 s each on 8 vCPUs (AMD EPYC).", "r²SCAN+rVV10 relaxation in VASP, with the learned potential PET-MAD choosing the steps, 9 runs (140 to 165 atoms): 425 to 1,102 s each on 32 vCPUs (AMD EPYC, Intel Xeon).", "r²SCAN+rVV10 single point in VASP, after a rough start in RPBE, 12 runs (140 to 165 atoms): 270 to 535 s each on 32 vCPUs (AMD EPYC, Intel Xeon).", "r²SCAN+rVV10 relaxation of a molecule in VASP, with the learned potential PET-MAD choosing the steps (25 atoms): 618 s on 8 vCPUs (Intel Xeon).", "r²SCAN+rVV10 single point of a molecule in VASP, after a rough start in RPBE (25 atoms): 354 s on 8 vCPUs (AMD EPYC).", "r²SCAN+rVV10 search for saddles and their ends in VASP, with the learned potential PET-MAD choosing the steps (165 atoms): 17,238 s on 32 vCPUs (AMD EPYC).", "search for the lowest product with the learned potential PET-MAD and D3(BJ) (165 atoms): 391 s on 16 vCPUs (Intel Xeon).", "rev-vdW-DF2 single point in VASP, after a rough start in RPBE, 5 runs (140 to 165 atoms): 251 to 385 s each on 16 vCPUs (AMD EPYC, Intel Xeon).", "RPBE single point in VASP, after a rough start in RPBE, 5 runs (140 to 165 atoms): 214 to 333 s each on 16 vCPUs (AMD EPYC, Intel Xeon).", "HSE06-D3(BJ) single point in VASP, after a rough start in RPBE, 5 runs (140 to 165 atoms): 806 to 999 s each on 32 vCPUs (AMD EPYC, Intel Xeon).", "rev-vdW-DF2 single point of a molecule in VASP, after a rough start in RPBE (25 atoms): 179 s on 8 vCPUs (AMD EPYC).", "RPBE single point of a molecule in VASP, after a rough start in RPBE (25 atoms): 101 s on 8 vCPUs (AMD EPYC).", "HSE06-D3(BJ) single point of a molecule in VASP, after a rough start in RPBE (25 atoms): 85 s on 8 vCPUs (AMD EPYC).", "r²SCAN+rVV10 force constants by finite differences in VASP, 4 runs (140 to 165 atoms): 6,629 to 9,670 s each on 32 vCPUs (AMD EPYC, Intel Xeon).", "r²SCAN+rVV10 force constants by finite differences in VASP (25 atoms): 5,791 s on 8 vCPUs (AMD EPYC)."]}